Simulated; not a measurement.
{"material": "H-MoSTe (S–Mo–Te from the bottom) on WSe₂, parallel", "series": ["One layer on WSe₂, parallel, on a common lattice: the upper layer changes", "H-MoSTe (S–Mo–Te from the bottom) on one layer, parallel, on a common lattice: the lower layer changes"], "method": "Plane-wave PAW DFT in VASP, with static nuclei and a dipole correction, for a free-standing stack. It's relaxed in r²SCAN+rVV10 at 380 eV and 12×12 k-points, and again in each of rev-vdW-DF2, optB86b-vdW and LDA, on that method's own lattice. The layers are strained to one lattice, at which their tensions cancel, so there is no moiré. HSE06-D3(BJ) gives single points on the r²SCAN+rVV10 structures, at 350 eV and 9×9 k-points. The RPA is a single point on PBEsol's orbitals at the r²SCAN+rVV10 structures, at 350 eV and 6×6 k-points in a cell 21 Å high, extrapolated from a response of up to 150 eV, without its long-wave term. Levels are generalised Kohn–Sham ones, on the mesh and the lines of symmetry, or for HSE06 on its mesh and at the main method's edges and valleys. Spin–orbit coupling is left out unless it's named, and starts with spin were tried in r²SCAN+rVV10. Each layer's type of structure is assumed, and it may never have been made in that form. The whole upper layer is shifted along the cell's long diagonal, and at each shift only its mean place in the plane is held. Each stacking keeps its symmetry, which in the hollows is threefold. Barriers and stresses are read from a Fourier series through those energies and slopes. Real bilayers switch by moving their walls, so the barrier gives no coercive field. The FFT grids are set by hand, so that compared runs share them, and VASP warns wherever one is under its accurate size.", "definitions": "In the eclipsed stacking the facing anions lie over each other, and the hollow ones are a third and two thirds of the cell's long diagonal from it. A stacking's letters are its planes' sites from the bottom, with capitals for the anions and a space between layers. Two layers are parallel if the sites run the same way from the first plane of each to its second. The binding energy is against the layers alone on the same lattice, per area of one interface, and a spacing is between the facing planes of atoms. The potential's step is the electrostatic potential in the vacuum above less that below, and so is positive where the dipole points up. An electron's vacuum level is that much higher below than above. The polarisation is the dipole per area, which is ε₀ times the step. The moved electrons are those that cross the middle of a gap as the layers are put together.", "known_errors": ["Against measurements, r²SCAN+rVV10's mean absolute error, as a share of their mean, is 16% for the steps of BN's and four dichalcogenides' parallel stacks of 2 to 6 layers (chiefly Wang et al., arXiv:2108.07659, and Cao et al., arXiv:2407.20303; 14 values, mostly too low; 18% in changes between like cases, with 13 of 16 the right way; mark met); 2.8% for a BN bilayer's steps up to 1.7 GPa (arXiv:2609.30491; 5 values, mostly too high; 13% in changes between like cases, with 10 of 10 the right way; mark met); 6% for the splittings at K between the layers of WSe₂ (2 values; 36% in changes between like cases, with 1 of 1 the right way; mark met); 7% for bilayers' shear modes (10 values, mostly too low; 29% in changes between like cases, with 4 of 4 the right way; mark met); 6% for their breathing modes (7 values, mostly too low; 48% in changes between like cases, with 5 of 5 the right way; mark met); 51% for a shear wall's width in WS₂ (Weston et al., arXiv:1911.12664, who don't define it; 1 value, too high; mark missed); 0.3% for hexagonal layers' lattice constants, against their bulk crystals' (11 values, mostly too high; 2.2% in changes between like cases, with 53 of 53 the right way; mark met); 1.6% for the distances between layers' middles, against their bulk crystals' (13 values, mostly too high; 3.4% in changes between like cases, with 67 of 67 the right way; mark met). The marks are our own, and were set beforehand.", "Barriers and binding energies weren't checked against measurements. In an early sample of these bilayers, the bridge's energy differs from the RPA's by 6% (40 cases, and 30% at worst) in r²SCAN+rVV10, and by 77% (40 cases, mostly above, and 124% at worst) in HSE06-D3(BJ). Neither the RPA nor HSE06-D3(BJ) has its own spacings, on which that energy depends steeply.", "The LDA has no long-range dispersion. Its binding energies in an early sample of bilayers differ from r²SCAN+rVV10's by 34% (144 cases, mostly below, and 50% at worst).", "In an early sample, Quantum ESPRESSO differs from VASP by 7% (47 cases, mostly below, and at worst −9.9 against +1.9 mV) in the step, and 11% (56 cases, mostly below, and 18% at worst) in the bridge's energy. Each such percentage is the sum of the differences' sizes over the sum of the values'. A later case can differ by more than the sample's worst.", "A Janus layer's own step differs between the codes through Quantum ESPRESSO's potentials, which were made for PBE. In one MoSSe layer its step is 11% under VASP's with PseudoDojo's and 5% over with SG15's, while harder potentials move VASP's by under 2%.", "Band edges and gaps weren't checked against measurements. These methods' gaps, HSE06's included, are usually under a free layer's quasiparticle gap."], "layers_from_the_bottom": [{"layer": "WSe₂", "structure": "trigonal prismatic (H)", "r²SCAN+rVV10": {"own_lattice_constant_A": 3.303, "strain_percent": 0.66, "size_of_its_own_step_V": 0.0}}, {"layer": "H-MoSTe (S–Mo–Te from the bottom)", "structure": "trigonal prismatic (H)", "r²SCAN+rVV10": {"own_lattice_constant_A": 3.35, "strain_percent": -0.74, "size_of_its_own_step_V": 1.536}}], "symmetry": "The two hollow stackings aren't related by symmetry, so they can differ in energy, and their dipoles needn't be opposite.", "lattice_constant_A": {"r²SCAN+rVV10": 3.325, "rev-vdW-DF2": 3.319, "optB86b-vdW": 3.317, "LDA": 3.271}, "binding_energy_in_the_lower_hollow_meV_per_A2": {"r²SCAN+rVV10": 22.34, "LDA": 14.61}, "stackings": {"first hollow": {"sites": "AbA BcB", "spacing_A": {"r²SCAN+rVV10": 3.104, "rev-vdW-DF2": 3.005, "optB86b-vdW": 3.02, "LDA": 2.873}, "potential's_step_mV": {"r²SCAN+rVV10": 1342.7, "rev-vdW-DF2": 1251.0, "optB86b-vdW": 1258.8, "LDA": 1184.4, "HSE06-D3(BJ)": 1443.7}, "upward_force_left_on_the_upper_layer_eV_per_A_per_cell": {"HSE06-D3(BJ)": -0.155}, "electrons_moved_up_1e12_per_cm2": {"r²SCAN+rVV10": [6.11]}, "shear_mode_of_rigid_layers_per_cm": {"r²SCAN+rVV10": 16.9, "rev-vdW-DF2": 18.3, "optB86b-vdW": 18.0, "LDA": 20.9}, "breathing_mode_of_rigid_layers_per_cm": {"r²SCAN+rVV10": 27.9, "rev-vdW-DF2": 29.1, "optB86b-vdW": 28.6, "LDA": 30.6}, "gap_eV": {"r²SCAN+rVV10": 0.49, "LDA": 0.278, "HSE06": 0.8}, "valence_and_conduction_edges_against_the_vacuum_above_eV": {"r²SCAN+rVV10": [-3.82, -3.33], "LDA": [-3.823, -3.545], "HSE06": [-3.927, -3.127]}, "their_places": {"r²SCAN+rVV10": ["Γ, with 61% and 39% on the layers from the bottom", "K, with 0% and 100% on the layers from the bottom"], "rev-vdW-DF2 with spin–orbit coupling": ["Γ, with 59% and 41% on the layers from the bottom", "0.56 of the way from Γ to K, with 2% and 98% on the layers from the bottom"], "HSE06": ["Γ, with 64% and 36% on the layers from the bottom", "0.56 of the way from Γ to K, with 2% and 98% on the layers from the bottom"]}}, "second hollow": {"sites": "AbA CaC", "energy_over_the_first_hollow_meV_per_cell": {"r²SCAN+rVV10": 7.78, "optB86b-vdW": 9.67, "LDA": 14.08, "HSE06-D3(BJ)": 14.61, "RPA@PBEsol": 11.41}, "spacing_A": {"r²SCAN+rVV10": 3.157, "rev-vdW-DF2": 3.066, "optB86b-vdW": 3.082, "LDA": 2.953}, "potential's_step_mV": {"r²SCAN+rVV10": 1474.8, "rev-vdW-DF2": 1400.1, "optB86b-vdW": 1402.2, "LDA": 1378.6, "HSE06-D3(BJ)": 1569.3}, "upward_force_left_on_the_upper_layer_eV_per_A_per_cell": {"HSE06-D3(BJ)": -0.15}, "electrons_moved_up_1e12_per_cm2": {"r²SCAN+rVV10": [1.84]}, "shear_mode_of_rigid_layers_per_cm": {"r²SCAN+rVV10": 14.8, "rev-vdW-DF2": 15.6, "optB86b-vdW": 15.4, "LDA": 17.1}, "breathing_mode_of_rigid_layers_per_cm": {"r²SCAN+rVV10": 27.5, "rev-vdW-DF2": 28.5, "optB86b-vdW": 28.0, "LDA": 29.1}, "gap_eV": {"r²SCAN+rVV10": 0.432, "LDA": 0.241, "HSE06": 0.746}, "valence_and_conduction_edges_against_the_vacuum_above_eV": {"r²SCAN+rVV10": [-3.763, -3.331], "LDA": [-3.784, -3.543], "HSE06": [-3.873, -3.127]}, "their_places": {"r²SCAN+rVV10": ["Γ, with 68% and 32% on the layers from the bottom", "0.56 of the way from Γ to K, with 2% and 98% on the layers from the bottom"], "rev-vdW-DF2 with spin–orbit coupling": ["K, with 99% and 1% on the layers from the bottom", "0.56 of the way from Γ to K, with 2% and 98% on the layers from the bottom"], "HSE06": ["Γ, with 70% and 30% on the layers from the bottom", "0.56 of the way from Γ to K, with 1% and 99% on the layers from the bottom"]}}, "bridge": {"sites": "midway between the hollows", "energy_over_the_first_hollow_meV_per_cell": {"r²SCAN+rVV10": 20.35, "LDA": 28.67, "HSE06-D3(BJ)": 37.08, "RPA@PBEsol": 19.27}, "spacing_A": {"r²SCAN+rVV10": 3.237, "LDA": 3.054}, "potential's_step_mV": {"r²SCAN+rVV10": 1415.2, "LDA": 1290.9, "HSE06-D3(BJ)": 1514.2}, "upward_force_left_on_the_upper_layer_eV_per_A_per_cell": {"HSE06-D3(BJ)": -0.14}}, "eclipsed": {"sites": "AbA AbA", "energy_over_the_first_hollow_meV_per_cell": {"r²SCAN+rVV10": 81.77, "optB86b-vdW": 84.57, "LDA": 87.38, "HSE06-D3(BJ)": 151.28}, "spacing_A": {"r²SCAN+rVV10": 3.768, "rev-vdW-DF2": 3.678, "optB86b-vdW": 3.684, "LDA": 3.687}, "potential's_step_mV": {"r²SCAN+rVV10": 1446.5, "rev-vdW-DF2": 1362.9, "optB86b-vdW": 1370.7, "LDA": 1335.7, "HSE06-D3(BJ)": 1545.2}, "upward_force_left_on_the_upper_layer_eV_per_A_per_cell": {"HSE06-D3(BJ)": -0.112}}}, "sliding_between_the_hollows": {"change_in_the_step_from_the_first_to_the_second_mV": {"r²SCAN+rVV10": 132.1, "rev-vdW-DF2": 149.1, "optB86b-vdW": 143.5, "LDA": 194.1, "HSE06-D3(BJ)": 125.7}, "half_the_change_in_polarisation_pC_per_m": {"r²SCAN+rVV10": 0.585, "rev-vdW-DF2": 0.66, "optB86b-vdW": 0.635, "LDA": 0.859, "HSE06-D3(BJ)": 0.556}, "methods_agree_on_that_change's_sign": "yes", "methods_agree_on_the_lower_hollow": "yes", "barrier_from_the_lower_hollow_meV_per_cell": {"r²SCAN+rVV10": 20.49, "LDA": 29.01}, "barrier_from_the_lower_hollow_meV_per_A2": {"r²SCAN+rVV10": 2.14, "LDA": 3.13}, "barrier_from_the_higher_hollow_meV_per_cell": {"r²SCAN+rVV10": 12.71, "LDA": 14.94}, "largest_shear_stress_out_of_the_lower_hollow_MPa": {"r²SCAN+rVV10": 533.0, "optB86b-vdW": 595.0, "LDA": 794.0}}, "r²SCAN+rVV10_along_the_long_diagonal": {"shift_from_the_eclipsed_stacking_A": [0.0, 0.96, 1.92, 2.4, 2.88, 3.359, 3.839, 4.799], "energy_meV_per_cell": [81.77, 52.87, 0.0, 10.88, 20.35, 15.61, 7.78, 53.8], "spacing_A": [3.768, 3.497, 3.104, 3.176, 3.237, 3.209, 3.157, 3.505], "potential's_step_mV": [1446.5, 1418.0, 1342.7, 1370.1, 1415.2, 1455.4, 1474.8, 1440.0]}, "second_code": {"method": "rev-vdW-DF2 in Quantum ESPRESSO, with PseudoDojo's norm-conserving potentials at 90 Ry, on VASP's structures", "bridge's_energy_over_the_first_hollow_meV_per_cell": {"Quantum ESPRESSO": 21.02}, "first_hollow's_step_mV": {"VASP": 1251.0, "Quantum ESPRESSO": 1231.7}}, "r²SCAN+rVV10_structure_in_the_first_hollow": {"cell_A": [[2.8795, -1.6625, 0.0], [2.8795, 1.6625, 0.0], [0.0, 0.0, 24.0]], "fractional_positions": {"Se": "0.0000 0.0000 0.2958; 0.0000 0.0000 0.4340", "W": "0.3333 0.3333 0.3649", "S": "0.3333 0.3333 0.5634", "Mo": "0.6667 0.6667 0.6250", "Te": "0.3333 0.3333 0.7042"}}, "run_times": ["rev-vdW-DF2 single point in Quantum ESPRESSO, 3 runs (6 atoms): 397 to 404 s each on 16 vCPUs (AMD EPYC)."]}